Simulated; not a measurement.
{"series": "interstitial O in a stack of Si₄O₅N₂ on Si(001), by its depth at interface 2, Si(001) under Si₄O₅N₂", "what_changes": "its depth, and with it the local bonds and strain, and the potential of any built-in field, which in a glass is an accident of this small cell", "about": "These values are gathered from the members' own records, and the series may have further members that aren't given here. A pair of members is compared in the methods that have both. The methods disagree on it if two put it in opposite orders, each by more than any stated margin, and it's otherwise too close to tell if one is within that margin. Signs are counted likewise. A percentage is null where the mean size is within the margin. Agreement between methods doesn't show that they're right.", "quantities": [{"quantity": "the formation energy of charge 0, in eV, with atoms exchanged with their elements", "methods_and_checks": ["Plane-wave PAW DFT, with waves that fade out about a cutoff of 510 eV and end at 561, the one k-point (¼, ¼, ¼) and 0.01 eV of Gaussian smearing. The meta-GGA r²SCAN and the screened hybrid HSE06 each relaxed all the atoms, at a fixed lattice. Each cell is a periodic stack of 200 to 350 atoms or so, and a charge's images are corrected for in a model of layered dielectrics. Each charge has the lowest form that a search found near that site with the charge kept at the defect. Where a level lies outside the stack's gap, one of its charges is only metastable, and may lie several eV over a form that gives its carrier to the bands. A layer's band edges are calculated apart, in the same functional on a k-mesh, and lined up by the potential at its inner atoms. They are the bulk material's, and lack a thin layer's confinement, though a monolayer's are those of the lone sheet. A crystal's have r²SCAN's shift from spin–orbit coupling, which nothing else has, and a glass's lie in the tails of its bands. Against 10 measured levels of dangling bonds at Si and SiC under SiO₂, HSE06 was 0.58 eV off on average (28% of the gap). That failed our check, as it did no better between like cases than predicting no change. On Si its +1/0 levels were on average 0.31 eV too low (28%), and its 0/−1 levels 0.13 eV too high (12%). On SiC those of a C adatom over a second-layer C, which may not be the measured centre, were 2.01 eV too high (62%). Against 46 measured levels of main-group defects in bulk crystals, placed in the middle of such stacks' channels, HSE06 gave a value for 43, and was 0.13 eV off on average (7% of the gap). That missed our marks, but beat predicting no change between like cases. Against 24 measured levels of transition metals placed likewise, HSE06 was 0.18 eV off on average (13% of the gap). That passed our check. Against 9 measured levels in insulators, which are less surely assigned, HSE06 gave a value for 7, and was 0.54 eV off on average (8% of the insulator's calculated gap), mostly too low. That missed our marks, but beat predicting no change between like cases. Against 36 measured valence offsets at insulators, HSE06 was 0.73 eV off on average (36% of their size), mostly too low. That missed our marks, but beat predicting no change between like cases. HSE06's isotropic hyperfine couplings were a median of 22% from 9 measured ones. That missed our marks, but beat predicting no change between like cases."], "members": [{"member": "5.0 Å into the amorphous Si₄O₅N₂ from interface 2, Si(001) under Si₄O₅N₂ (started beside O204)", "note": "A cell of twice the area moves HSE06's energy of charge −1 by -0.49 eV, so the values aren't converged to better than that. In a cell of twice the area, charge −1 relaxed to other bonds, which is part of its change there.", "HSE06": -0.01, "HISS": -0.15, "r²SCAN": -0.07}, {"member": "0.5 Å into the Si from interface 2, Si(001) under Si₄O₅N₂ (started beside Si7)", "HSE06": -4.26, "HISS": -4.57, "r²SCAN": -4.45}, {"member": "0.8 Å into the Si from interface 2, Si(001) under Si₄O₅N₂ (started beside Si27)", "HSE06": -3.9, "HISS": -4.25, "r²SCAN": -4.06}, {"member": "0.8 Å into the Si from interface 2, Si(001) under Si₄O₅N₂ (started beside O193)", "note": "In HSE06's charge 0 the added atom has displaced one of the stack's own, which leaves O193 as the interstitial. ", "HSE06": -3.9, "HISS": -4.24, "r²SCAN": -4.06}, {"member": "0.9 Å into the Si from interface 2, Si(001) under Si₄O₅N₂ (started beside O234)", "HSE06": -4.29, "HISS": -4.62, "r²SCAN": -4.47}, {"member": "1.0 Å into the Si from interface 2, Si(001) under Si₄O₅N₂ (started beside O121)", "HSE06": -4.0, "HISS": -4.33, "r²SCAN": -4.16}, {"member": "8.1 Å into the Si from interface 1, Si(001) under Si₄O₅N₂ (started beside Si56)", "HSE06": -2.68, "HISS": -2.95, "r²SCAN": -2.83}], "agreement": {"margin": 0.05, "all methods": {"on_each_member's_sign": {"agree": 6, "disagree": 0, "too_close_to_tell": 1}, "on_each_pair's_order": {"agree": 19, "disagree": 0, "too_close_to_tell": 2}}, "HISS against HSE06": {"on_each_member's_sign": {"agree": 6, "disagree": 0, "too_close_to_tell": 1}, "on_each_pair's_order": {"agree": 19, "disagree": 0, "too_close_to_tell": 2}, "mean_difference": -0.296, "mean_absolute_difference_as_percent_of_the_mean_size": 9.0, "mean_absolute_difference_in_changes_between_members_as_percent_of_their_mean_size": 4.9}, "r²SCAN against HSE06": {"on_each_member's_sign": {"agree": 6, "disagree": 0, "too_close_to_tell": 1}, "on_each_pair's_order": {"agree": 19, "disagree": 0, "too_close_to_tell": 2}, "mean_difference": -0.151, "mean_absolute_difference_as_percent_of_the_mean_size": 4.6, "mean_absolute_difference_in_changes_between_members_as_percent_of_their_mean_size": 2.8}}}]}